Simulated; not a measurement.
{"material": "amorphous SiO₂/largely crystalline HfO₂ with an oxide layer of 75% Li and 25% Dy", "family": "dipole layers between amorphous silica and largely crystalline hafnia", "design": {"dopant": "Li", "codopant": "Dy", "share": 25}, "added_cations_1e14_per_cm2": {"Dy": 1.81, "Li": 5.44}, "method": "Learned potentials made this structure. NEP89 quenched the two films, and PET-MAD relaxed them, and then, with every mass set to 25 u, melted the middle of the stack at 5000 K, held it at 3200 K for 4.5 ps, cooled it to 1400 K in 9 ps and then to 100 K, and relaxed it. r²SCAN in our DFT code at 500 eV (PAW, Γ point, dipole correction) then relaxed it for up to 12 steps, towards 0.12 eV/Å. Atoms tagged 0 stayed where the potentials put them, and those tagged 2 moved as one body. The undoped stacks' and crystalline oxides' values were calculated beforehand in our DFT code, with the same PAW files. A threshold shift is the vacuum step of a blank, which is the same stack with a layer of HfO₂, less this stack's. The learned potential is poor for open 4f shells, so it melted Y in place of Dy, and only the DFT relaxation tells the two apart. There Dy is trivalent, with its 4f electrons held in the core, so their levels are left out of the gap.", "check_against_measurements": "This method missed its check: for six elements, differences between mean shifts were 0.32 V off, where 0.25 was allowed and predicting no change gives 0.44. That supports a large change's direction, and not its size. The other quantities are unchecked. Measured with Dy alone, in other stacks: about −0.25 V from a 1 nm cap, of which an unknown share reached the interface (Van Elshocht et al., Journal of Vacuum Science and Technology B 27, 209, 2009). No measured shift was compared for Li.", "limits": "There is no silicon channel, gate metal or fixed charge, and the layer was put at the interface by hand. The potentials have no explicit long-range electrostatics. PET-MAD's energies favour large dipoles more than r²SCAN's do, so it probably exaggerates differences between layers. The slab's free faces can set its gap. The melt's height is fixed by an assumed volume for each oxide, which the added thickness mostly repeats.", "note": "This is one small glass. Its step scatters from glass to glass by 0.6 to 1.2 V, depending on the layer, so only the mean of many is a prediction. A state's shares are as our DFT code divides it among the atoms, and another division would give other shares.", "caution": "Some of these results are doubtful; see the notes after them.", "zero_of_the_shifts": "The blank only adds HfO₂ to HfO₂, which should shift nothing, yet its vacuum step lies 0.26 ± 0.05 V from that of the stack with no layer, for an unknown cause. So the zero of these shifts is unsure by about that much, and those from the blank were mostly more negative than the measured ones.", "threshold_shift_of_all_cells_V": {"mean": -0.707, "standard_error": 0.075, "cells": 128, "mean_from_the_stack_with_no_layer": -0.443}, "r2SCAN": {"vacuum_step_hafnia_less_silica_eV": -2.312, "slab_gap_eV": 3.362, "highest_filled_state_shares": {"O": 0.93, "Si": 0.04, "Hf": 0.0, "Li": 0.02, "Dy": 0.0}, "lowest_empty_state_shares": {"O": 0.39, "Si": 0.0, "Hf": 0.61, "Li": 0.0, "Dy": 0.0}, "threshold_shift_V": 1.209, "largest_force_left_eV_per_angstrom": 0.22, "dopants": {"Dy": {"effective_coordination_number": 5.86, "oxygen_bond_angstrom": 2.288, "share_of_its_oxygens_on_Si": 0.58, "share_of_its_oxygens_on_Hf": 0.58}, "Li": {"effective_coordination_number": 2.95, "oxygen_bond_angstrom": 1.95, "share_of_its_oxygens_on_Si": 0.53, "share_of_its_oxygens_on_Hf": 0.59}}, "Si_O_Si_bridges": 43, "oxygens_on_one_Si": 10, "O_O_bonds": 0}, "structure_from_the_learned_potentials": {"cell_angstrom": [10.5, 10.5, 28.0], "elements": "O Si O Si O O Si Si O Si O Si O O O O Si O O O O Si Si O O O Si O O O O O Si O O O O Si O O O O Si O O Si Si Si O O O Si O O Si O O O O O O Si Si O O O O O Si Si Si Si O O O O O Hf O Hf O Hf O O O O Hf O O O Hf O O O Hf Hf O O O O O Hf O O O Hf O O O O O Hf Hf Hf Hf Hf Hf O O Hf O O O O Hf Hf O Hf O O Hf O Hf O O O O Hf Hf Hf O O O O Li O O Li O Dy O Li Li Dy Li O O Li", "tags": "11000111100000111010100001100110101010001001010000001100100111111111110012121112111122121221121111122122122212211212212221221212222211112212121111111111111111", "positions_angstrom": [[2.016, 0.172, 13.27], [6.367, 1.9, 12.598], [5.775, 4.204, 5.651], [0.482, 7.724, 6.294], [7.397, 4.171, 7.661], [2.828, 3.586, 10.048], [5.537, 10.124, 11.037], [5.371, 7.738, 12.628], [6.46, 3.496, 12.268], [7.151, 4.893, 6.214], [1.87, 5.605, 8.53], [2.647, 4.184, 8.54], [4.549, 8.046, 6.552], [10.038, 4.964, 7.526], [7.148, 2.444, 9.736], [7.048, 5.128, 10.253], [6.388, 6.547, 9.942], [0.224, 9.252, 5.75], [7.58, 7.67, 9.823], [6.677, 8.81, 7.665], [5.247, 1.097, 11.652], [1.114, 0.074, 6.202], [10.056, 5.0, 5.894], [2.691, 8.866, 8.455], [0.391, 0.531, 7.571], [1.471, 4.939, 11.735], [2.121, 3.456, 11.516], [0.072, 7.45, 7.87], [1.223, 1.496, 5.421], [10.403, 6.147, 10.104], [10.21, 10.37, 12.338], [8.544, 4.627, 5.39], [2.656, 8.95, 10.08], [0.797, 4.043, 5.414], [1.192, 2.115, 11.566], [3.434, 2.932, 5.706], [6.694, 10.141, 9.898], [5.918, 7.465, 7.183], [4.088, 4.281, 7.804], [10.306, 6.548, 5.412], [4.575, 4.762, 14.459], [8.363, 1.619, 7.756], [0.286, 5.98, 8.55], [8.905, 3.546, 11.24], [2.669, 10.062, 6.256], [7.605, 4.486, 11.642], [9.507, 0.617, 8.378], [7.537, 9.067, 9.011], [5.611, 6.534, 8.476], [2.092, 7.518, 6.242], [8.942, 9.605, 8.483], [4.738, 3.371, 6.608], [7.813, 1.297, 11.949], [9.609, 1.272, 9.882], [7.131, 2.637, 8.145], [1.788, 3.089, 7.668], [8.024, 5.644, 12.654], [5.706, 2.26, 7.378], [6.842, 6.506, 6.246], [5.457, 6.882, 11.236], [4.175, 9.407, 10.512], [8.455, 2.09, 10.678], [3.219, 3.946, 14.319], [6.035, 9.202, 12.295], [3.058, 3.268, 12.843], [2.139, 7.509, 10.661], [3.846, 7.954, 13.109], [1.722, 10.158, 10.62], [1.133, 0.492, 11.921], [1.012, 6.466, 11.293], [1.808, 2.898, 6.03], [3.081, 8.616, 6.89], [9.209, 10.253, 15.025], [2.104, 9.031, 22.606], [7.356, 5.694, 16.667], [5.604, 9.028, 22.602], [5.577, 7.96, 18.89], [0.511, 6.781, 18.505], [7.091, 0.316, 16.894], [3.854, 2.631, 22.168], [0.668, 0.339, 16.801], [3.859, 1.414, 18.471], [3.848, 10.476, 17.016], [2.358, 2.686, 18.273], [3.857, 4.101, 20.777], [7.356, 4.099, 20.786], [9.12, 4.486, 16.863], [2.112, 6.588, 22.55], [9.079, 5.735, 18.82], [0.353, 4.104, 20.789], [7.353, 2.626, 22.172], [2.281, 7.903, 18.489], [5.4, 2.602, 18.131], [9.103, 6.587, 22.557], [3.932, 6.66, 18.448], [0.547, 1.512, 18.403], [2.083, 0.188, 18.985], [9.129, 0.56, 18.682], [2.078, 5.407, 18.952], [2.107, 3.779, 22.598], [7.358, 1.374, 20.586], [5.649, 9.314, 17.413], [3.862, 6.629, 20.592], [0.346, 1.378, 20.591], [9.137, 7.557, 14.802], [5.606, 5.218, 21.074], [0.351, 9.349, 20.792], [7.357, 6.627, 20.595], [4.365, 7.891, 16.72], [3.852, 9.349, 20.785], [9.102, 3.778, 22.606], [7.832, 6.229, 14.54], [1.984, 4.244, 16.915], [3.855, 7.88, 22.179], [2.051, 9.339, 17.086], [0.354, 7.882, 22.186], [9.104, 5.219, 21.082], [0.451, 5.646, 16.89], [5.605, 1.335, 22.538], [7.354, 7.879, 22.182], [3.853, 1.374, 20.586], [7.543, 8.37, 17.328], [7.356, 9.346, 20.788], [5.605, 6.585, 22.552], [9.037, 9.767, 16.846], [0.352, 2.631, 22.176], [7.929, 2.92, 17.211], [5.605, 10.463, 21.069], [0.356, 6.63, 20.6], [9.102, 9.03, 22.61], [2.102, 10.466, 21.075], [5.601, 3.777, 22.599], [7.195, 6.68, 18.446], [0.456, 7.077, 12.653], [5.597, 0.152, 18.992], [10.437, 8.479, 17.62], [2.102, 1.339, 22.543], [9.102, 10.466, 21.076], [7.147, 1.619, 18.428], [2.107, 5.22, 21.076], [9.14, 4.66, 14.958], [9.1, 1.336, 22.549], [2.825, 2.862, 15.516], [5.643, 5.422, 18.915], [3.599, 9.797, 13.222], [2.037, 5.06, 14.772], [6.053, 7.147, 13.992], [5.471, 4.3, 17.206], [6.314, 1.498, 14.106], [0.227, 8.85, 13.913], [3.7, 5.321, 16.974], [0.28, 5.52, 13.946], [2.064, 1.357, 14.693], [3.696, 6.742, 14.932], [8.632, 0.296, 13.285], [1.928, 8.437, 15.375], [0.12, 3.15, 17.338], [7.286, 1.719, 15.536]]}, "structure_after_r2SCAN": {"cell_angstrom": [10.5, 10.5, 28.0], "elements": "O Si O Si O O Si Si O Si O Si O O O O Si O O O O Si Si O O O Si O O O O O Si O O O O Si O O O O Si O O Si Si Si O O O Si O O Si O O O O O O Si Si O O O O O Si Si Si Si O O O O O Hf O Hf O Hf O O O O Hf O O O Hf O O O Hf Hf O O O O O Hf O O O Hf O O O O O Hf Hf Hf Hf Hf Hf O O Hf O O O O Hf Hf O Hf O O Hf O Hf O O O O Hf Hf Hf O O O O Li O O Li O Dy O Li Li Dy Li O O Li", "tags": "11000111100000111010100001100110101010001001010000001100100111111111110012121112111122121221121111122122122212211212212221221212222211112212121111111111111111", "positions_angstrom": [[2.006, 0.16, 13.239], [6.394, 1.916, 12.59], [5.775, 4.204, 5.651], [0.482, 7.724, 6.294], [7.397, 4.171, 7.661], [2.839, 3.573, 10.027], [5.584, 10.128, 11.017], [5.464, 7.771, 12.617], [6.479, 3.507, 12.235], [7.151, 4.893, 6.214], [1.87, 5.605, 8.53], [2.647, 4.184, 8.54], [4.549, 8.046, 6.552], [10.038, 4.964, 7.526], [7.156, 2.459, 9.737], [7.063, 5.132, 10.227], [6.396, 6.549, 9.933], [0.224, 9.252, 5.75], [7.581, 7.679, 9.831], [6.677, 8.81, 7.665], [5.272, 1.084, 11.66], [1.114, 0.074, 6.202], [10.056, 5.0, 5.894], [2.691, 8.866, 8.455], [0.391, 0.531, 7.571], [1.508, 4.944, 11.738], [2.148, 3.45, 11.485], [0.072, 7.45, 7.87], [1.223, 1.496, 5.421], [10.406, 6.137, 10.108], [10.271, 10.297, 12.168], [8.544, 4.627, 5.39], [2.702, 8.966, 10.069], [0.797, 4.043, 5.414], [1.171, 2.143, 11.563], [3.434, 2.932, 5.706], [6.716, 10.177, 9.866], [5.918, 7.465, 7.183], [4.088, 4.281, 7.804], [10.306, 6.548, 5.412], [4.671, 4.719, 14.291], [8.363, 1.619, 7.756], [0.286, 5.98, 8.55], [8.924, 3.577, 11.232], [2.669, 10.062, 6.256], [7.615, 4.51, 11.62], [9.507, 0.617, 8.378], [7.537, 9.067, 9.011], [5.611, 6.534, 8.476], [2.092, 7.518, 6.242], [8.942, 9.605, 8.483], [4.738, 3.371, 6.608], [7.841, 1.325, 11.935], [9.62, 1.296, 9.871], [7.131, 2.637, 8.145], [1.788, 3.089, 7.668], [8.007, 5.693, 12.622], [5.706, 2.26, 7.378], [6.842, 6.506, 6.246], [5.491, 6.877, 11.25], [4.235, 9.374, 10.509], [8.473, 2.124, 10.659], [3.362, 3.824, 14.204], [6.16, 9.21, 12.251], [3.17, 3.199, 12.716], [2.129, 7.554, 10.695], [3.946, 8.035, 13.087], [1.836, 10.236, 10.571], [1.177, 0.514, 11.859], [1.016, 6.469, 11.281], [1.808, 2.898, 6.03], [3.081, 8.616, 6.89], [9.277, 10.402, 14.83], [2.203, 8.875, 22.359], [7.423, 5.508, 16.429], [5.703, 8.873, 22.354], [5.639, 7.782, 18.661], [0.593, 6.695, 18.278], [7.186, 0.071, 16.641], [3.954, 2.476, 21.921], [1.032, 0.266, 16.419], [3.974, 1.314, 18.217], [3.983, 10.391, 16.76], [2.43, 2.538, 18.105], [3.956, 3.945, 20.53], [7.456, 3.944, 20.539], [9.258, 4.348, 16.652], [2.212, 6.432, 22.303], [9.159, 5.567, 18.57], [0.453, 3.948, 20.542], [7.453, 2.471, 21.925], [2.347, 7.758, 18.337], [5.546, 2.435, 17.879], [9.203, 6.431, 22.31], [3.992, 6.516, 18.238], [0.641, 1.288, 18.064], [2.188, 0.016, 18.734], [9.255, 0.351, 18.408], [2.168, 5.26, 18.722], [2.207, 3.624, 22.35], [7.458, 1.219, 20.339], [5.698, 9.162, 17.204], [3.962, 6.474, 20.344], [0.446, 1.222, 20.344], [9.136, 7.804, 14.938], [5.706, 5.063, 20.827], [0.451, 9.194, 20.545], [7.456, 6.472, 20.348], [4.266, 7.84, 16.565], [3.952, 9.194, 20.538], [9.202, 3.623, 22.358], [7.95, 6.296, 14.501], [2.089, 4.109, 16.766], [3.955, 7.725, 21.931], [2.254, 9.173, 16.873], [0.453, 7.727, 21.938], [9.204, 5.064, 20.834], [0.559, 5.53, 16.704], [5.705, 1.18, 22.291], [7.454, 7.724, 21.935], [3.952, 1.219, 20.339], [7.514, 8.118, 17.066], [7.456, 9.191, 20.54], [5.705, 6.43, 22.304], [9.016, 9.382, 16.437], [0.452, 2.476, 21.929], [8.12, 2.744, 17.011], [5.704, 10.307, 20.822], [0.456, 6.474, 20.353], [9.202, 8.875, 22.363], [2.202, 10.311, 20.827], [5.701, 3.622, 22.351], [7.244, 6.475, 18.229], [0.416, 7.034, 12.651], [5.691, -0.011, 18.755], [10.546, 8.413, 17.421], [2.202, 1.184, 22.295], [9.202, 10.311, 20.828], [7.301, 1.407, 18.137], [2.207, 5.064, 20.828], [9.306, 4.758, 14.771], [9.2, 1.181, 22.302], [3.025, 2.737, 15.404], [5.721, 5.244, 18.686], [3.671, 9.903, 13.183], [2.131, 4.893, 14.64], [6.142, 7.178, 13.989], [5.574, 4.114, 16.842], [6.312, 1.552, 14.105], [0.357, 8.893, 13.783], [3.813, 5.205, 16.762], [0.445, 5.321, 13.748], [1.967, 1.208, 14.856], [3.686, 6.655, 14.771], [8.696, 0.147, 13.028], [1.966, 8.251, 15.186], [0.254, 2.979, 17.012], [7.724, 1.278, 15.201]]}, "notes_on_the_results": {"known_limit": "Where our DFT code holds a lanthanide's 4f shell in the core, it uses pslibrary's PAW files with an added f projector. That projector was set by agreement with VASP, so a repeat in VASP isn't wholly independent. "}, "run_times": ["melt and quench of 2 cells with the learned potential PET-MAD, 64 runs (158 atoms): 2,567 to 4,824 s each on 4 vCPUs (AMD EPYC, Intel Xeon).", "r²SCAN relaxation in our DFT code, 128 runs (158 atoms): 110 to 700 s each on 16 vCPUs (AMD EPYC, Intel Xeon).", "HSE06 single point in our DFT code, 4 runs (158 atoms): 462 to 659 s each on 16 vCPUs (AMD EPYC)."]}